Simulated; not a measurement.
{"material": "amorphous Zr₈₄Ti₁₆ oxide", "nominal_atomic_percent": {"O": 66.67, "Ti": 5.33, "Zr": 28.0}, "how_its_cells_were_made": "The learned potential PET-MAD-S 1.6 cooled 6 melts of about 100 atoms (starting temperature 3600 to 4000 K) at 78 to 250 K/ps, with its pressure corrected to DFT's, to 45% of their starting temperature, and then to 300 K in a few ps. VASP, in r²SCAN+rVV10 without spin, then relaxed each glass's atoms and volume at 0 K. Springs kept the hot anions from pairing. So fast a quench leaves more disorder than a real glass has, and the composition may really crystallise or unmix.", "cell": "Number 3 of 6. One cell's values scatter about the glass's.", "atoms_in_the_cell": {"O": 66, "Ti": 5, "Zr": 28}, "structure": {"method": "A learned potential's quench, last relaxed in r²SCAN+rVV10 by our DFT code.", "cubic_cell_side_angstrom": 10.741, "positions_angstrom": {"O": [[8.04, 3.98, 0.42], [4.89, 4.54, 0.01], [8.07, 1.12, 0.87], [0.81, 7.61, 1.5], [6.58, 4.24, 5.34], [6.97, 6.32, 0.24], [10.43, 1.4, 6.51], [3.58, 10.12, 5.04], [1.12, 9.27, 6.43], [9.45, 6.42, 7.52], [1.64, 2.33, 2.84], [10.36, 0.14, 1.45], [6.82, 1.15, 3.49], [4.17, 7.39, 4.07], [10.01, 10.09, 8.08], [9.69, 4.03, 6.09], [5.41, 1.78, 5.63], [4.71, 0.43, 10.71], [9.85, 2.36, 8.89], [4.59, 7.31, 6.49], [1.97, 6.61, 6.55], [10.41, 2.79, 0.6], [4.59, 10.24, 2.52], [2.23, 8.82, 10.15], [8.36, 4.65, 8.86], [4.11, 4.39, 5.69], [0.45, 4.8, 9.1], [9.05, 8.65, 6.28], [6.11, 5.11, 7.97], [7.86, 0.63, 8.86], [0.72, 0.49, 9.91], [7.22, 6.63, 5.83], [6.68, 9.24, 1.37], [4.1, 2.23, 3.39], [7.51, 2.85, 7.13], [9.49, 9.41, 3.92], [1.96, 0.82, 7.76], [10.06, 6.43, 4.99], [7.31, 8.13, 8.36], [2.41, 2.51, 10.39], [6.17, 2.91, 9.29], [9.92, 4.59, 2.53], [2.43, 1.89, 5.28], [9.34, 7.16, 2.66], [1.41, 7.92, 3.95], [6.69, 9.24, 4.52], [6.82, 6.79, 3.25], [8.2, 0.43, 5.98], [2.21, 10.49, 1.72], [4.06, 2.24, 8.08], [0.28, 7.88, 8.78], [1.14, 4.59, 4.7], [3.38, 9.45, 7.64], [5.15, 8.65, 9.75], [5.54, 2.43, 1.37], [8.92, 8.99, 10.23], [0.95, 10.65, 4.11], [4.35, 7.69, 1.4], [4.77, 4.77, 3.2], [9.79, 5.87, 0.23], [2.29, 5.2, 2.52], [7.52, 3.91, 2.85], [9.69, 2.01, 3.84], [2.58, 5.95, 10.59], [5.67, 10.41, 6.86], [1.33, 3.55, 7.03]], "Ti": [[9.69, 4.22, 10.06], [9.22, 8.25, 8.05], [8.66, 1.55, 7.57], [6.61, 0.21, 5.28], [6.69, 4.58, 9.82]], "Zr": [[0.42, 6.09, 3.26], [9.38, 0.23, 10.18], [0.45, 5.43, 6.79], [8.98, 2.63, 2.15], [5.48, 3.33, 7.14], [2.97, 3.85, 3.99], [1.19, 1.49, 1.04], [5.39, 5.99, 5.08], [2.67, 8.15, 5.56], [10.27, 10.24, 5.68], [8.07, 4.99, 6.8], [5.34, 8.64, 7.72], [1.16, 2.44, 8.61], [0.84, 6.81, 10.4], [4.51, 2.47, 10.33], [3.66, 0.67, 6.69], [6.24, 0.6, 1.56], [0.31, 9.32, 2.62], [2.88, 0.59, 3.58], [5.94, 3.04, 3.76], [8.48, 7.67, 4.51], [7.05, 8.21, 10.43], [1.37, 9.69, 8.49], [0.33, 2.68, 5.12], [3.74, 9.42, 0.48], [3.84, 5.73, 1.3], [5.51, 8.44, 3.04], [8.23, 5.63, 1.85]]}}, "density": {"method": "The volume that VASP's r²SCAN+rVV10 gave after the learned potential's quench.", "known_error": "It was 4% from the measured density (root mean square) in 45 oxide glasses and dense films.", "g_per_cm3": 5.16}, "thermal_conductivity": {"method": "Calculated by the harmonic theory of Allen and Feldman, in r²SCAN+rVV10 without spin, by our plane-wave PAW DFT code. That relaxed the cell's atoms again at its volume, to 0.003 eV/Å, and found its force constants by perturbation theory, at 500 eV and Γ. They were interpolated to 4×4×4 wavevectors, with the long-ranged forces of the Born charges. A mode's diffusivity sums its couplings to the others by the heat flux, and we gave that sum's delta function a Gaussian's standard deviation of 1.2 meV, which is four spacings of the lower half of the modes. The modes have Bose–Einstein statistics, and the structure is frozen at every temperature. Anharmonicity, the long free paths of sound waves, any electrons' heat and a film's interfaces are left out.", "known_error": "It usually reads low, and it failed its check on films. For about 55 bulk oxide glasses at room temperature, it gave a median 0.8 of the measured value, and 0.65 to 1.1 for eight in ten. About a quarter of those were measured as diffusivities, which we multiplied by our own heat capacities. For 19 oxide and nitride films the median was 0.8 too, but that range was 0.5 to 1.6, and it predicted the changes between one laboratory's films no better than assuming none. In–Zn and In–Ga–Zn oxides read 0.45 to 0.75, and no oxide of Hf or Zr could be checked. Other temperatures are nearly unchecked, and the cold values can be much lower still, as Si₃N₄'s was at 100 K.", "at_300_k_w_per_m_k": 1.01, "along_x_y_and_z_at_300_k_w_per_m_k": [1.04, 0.984, 0.99], "by_temperature_w_per_m_k": {"100 K": 0.472, "150 K": 0.68, "200 K": 0.829, "250 K": 0.933, "300 K": 1.01, "400 K": 1.1, "500 K": 1.14, "600 K": 1.17}}, "dielectric_response": {"method": "Perturbation theory in r²SCAN+rVV10 by our DFT code, on a shifted 2×2×2 mesh, with the ions' part from the harmonic modes at Γ. One soft mode can dominate that part in a cell.", "known_error": "These weren't themselves checked against measurements. In 356 oxide cells both constants were a median 2% above those of a method in VASP, whose static constant erred by about 25% against measured oxides. That one was 1.6 to 1.8 times too high for five of nine films with much La or Zr, and only 0.4 to 0.6 of the four highest measured constants, those of Nb₂O₅, SrTa₂O₆, LaLuO₃ and a bismuth borate.", "electronic_dielectric_constant": 4.74, "static_dielectric_constant": 23.3, "mean_born_charges_e": {"O": -2.58, "Ti": 4.86, "Zr": 5.21}}, "notes_on_the_results": {"remarks": ["2 of the 6 melts showed Bragg peaks at first, and ended amorphous only when cooled again, faster."]}, "run_times": ["r²SCAN+rVV10 relaxation, perturbation theory with a field and Allen–Feldman sums in our DFT code (99 atoms): 455 s on 16 vCPUs (AMD EPYC)."]}